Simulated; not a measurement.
{"formula": "Cr2Ni9Sb", "space_group": "P4/mmm", "property": "Bader charges", "method": {"name": "r²SCAN, with Bader's analysis of the density", "program": "our DFT code", "known_error": "In our tests on over 100 crystals, our DFT code's and VASP's mean charges of an element differed by 0.01 e in the median, and by about 0.3 e at most, in perchlorates, where our DFT code's match a calculation with all the electrons."}, "notes": ["Sites are numbered by element in the order of the structure's list, and are given only where an element's atoms differ by 0.05 e or more.", "A Bader charge is not an oxidation state: in a salt it's usually smaller, and in an alloy it also counts how the atoms share the space.", "Our own script averages the atoms' charges, and gives any maximum of the density on a bond between two like atoms of a non-metal or metalloid to those atoms.", "Electrons between the atoms, as in an electride, count as an atom's unless the density has a maximum there.", "The values leave out spin–orbit coupling.", "The remaining notes are on the crystal's structure and ground state.", "r²SCAN puts the magnetic metals Cr, Fe and Co too low in energy beside many of their compounds, so one that has been made can seem unstable, most of all where that element is among its competing phases.", "r²SCAN can give a metal moments that are too large, or that the real one lacks, and can choose the wrong order."], "structure": {"cell": {"a": 3.595, "c": 10.692}, "sites": [["Cr", "2g", 0, 0, 0.3399], ["Ni", "1c", 0.5, 0.5, 0], ["Ni", "2e", 0, 0.5, 0.5], ["Ni", "2h", 0.5, 0.5, 0.3379], ["Ni", "4i", 0, 0.5, 0.1766], ["Sb", "1a", 0, 0, 0]], "relaxed_in": "r²SCAN", "starting_structure": "a calculated one from the Alexandria database"}, "values": {"mean_charges_e": {"Cr": 0.84, "Ni": -0.23, "Sb": 0.34}, "charges_of_unlike_sites_e": {"Ni1": -0.15, "Ni2": -0.29, "Ni3": -0.25, "Ni4": -0.2}, "mean_basin_volumes_Å3": {"Cr": 9.8, "Ni": 11.4, "Sb": 15.7}}, "ground_state": {"method": "r²SCAN", "program": "our DFT code", "energy_above_hull_meV_per_atom": 33, "magnetic_order": "ferromagnetic"}, "run_times": {"this_property": ["Our DFT code, r²SCAN single point with Bader charges (12 atoms, 784 k-points, spin-polarised): 71 s on 16 vCPUs (AMD EPYC)."]}}